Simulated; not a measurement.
{"series": "interstitial H in a stack of HfO₂ on In-terminated InP(001), by its depth at interface 2, the lower cation-terminated (001) face of InP under HfO₂", "what_changes": "its depth, and with it the local bonds and strain, and the potential of any built-in field, which in a glass is an accident of this small cell", "about": "These values are gathered from the members' own records, and the series may have further members that aren't given here. A pair of members is compared in the methods that have both. The methods disagree on it if two put it in opposite orders, each by more than any stated margin, and it's otherwise too close to tell if one is within that margin. Signs are counted likewise. A percentage is null where the mean size is within the margin. Agreement between methods doesn't show that they're right.", "quantities": [{"quantity": "the formation energy of charge −1, in eV, with atoms exchanged with their elements and the Fermi level at the valence edge of InP", "methods_and_checks": ["Plane-wave PAW DFT, with waves that fade out about a cutoff of 510 eV and end at 561, the one k-point (¼, ¼, ¼) and 0.01 eV of Gaussian smearing. The meta-GGA r²SCAN and the screened hybrid HSE06 each relaxed all the atoms, at a fixed lattice. Each cell is a periodic stack of 200 to 350 atoms or so, and a charge's images are corrected for in a model of layered dielectrics. Each charge has the lowest form that a search found near that site with the charge kept at the defect. Where a level lies outside the stack's gap, one of its charges is only metastable, and may lie several eV over a form that gives its carrier to the bands. A layer's band edges are calculated apart, in the same functional on a k-mesh, and lined up by the potential at its inner atoms. They are the bulk material's, and lack a thin layer's confinement, though a monolayer's are those of the lone sheet. A crystal's have r²SCAN's shift from spin–orbit coupling, which nothing else has, and a glass's lie in the tails of its bands. Against 10 measured levels of dangling bonds at Si and SiC under SiO₂, HSE06 was 0.58 eV off on average (28% of the gap). That failed our check, as it did no better between like cases than predicting no change. On Si its +1/0 levels were on average 0.31 eV too low (28%), and its 0/−1 levels 0.13 eV too high (12%). On SiC those of a C adatom over a second-layer C, which may not be the measured centre, were 2.01 eV too high (62%). Against 46 measured levels of main-group defects in bulk crystals, placed in the middle of such stacks' channels, HSE06 gave a value for 43, and was 0.13 eV off on average (7% of the gap). That missed our marks, but beat predicting no change between like cases. Against 24 measured levels of transition metals placed likewise, HSE06 was 0.18 eV off on average (13% of the gap). That passed our check. Against 9 measured levels in insulators, which are less surely assigned, HSE06 gave a value for 7, and was 0.54 eV off on average (8% of the insulator's calculated gap), mostly too low. That missed our marks, but beat predicting no change between like cases. Against 36 measured valence offsets at insulators, HSE06 was 0.73 eV off on average (36% of their size), mostly too low. That missed our marks, but beat predicting no change between like cases. HSE06's isotropic hyperfine couplings were a median of 22% from 9 measured ones. That missed our marks, but beat predicting no change between like cases."], "members": [{"member": "3.2 Å into the amorphous HfO₂ from interface 1, the upper cation-terminated (001) face of InP under HfO₂ (started beside O114)", "note": "Its own record counts from the other face of InP, whose edge differs by -0.06 eV in HSE06. In HSE06 these atoms have left their sites in the clean stack, by up to 2.7 Å: in charge +1, O132. The energies and levels of such a charge include that rearrangement.", "HSE06": 2.4, "HISS": 2.6, "r²SCAN": 2.05}, {"member": "0.7 Å into the amorphous HfO₂ from interface 2, the lower cation-terminated (001) face of InP under HfO₂ (started beside O104)", "note": "In HSE06 these atoms have left their sites in the clean stack, by up to 1.9 Å: in charge −1, In8. The energies and levels of such a charge include that rearrangement. In HSE06's charge 0 and −1 the H is no atom or hydride, but still a proton on an anion, and each electron beyond charge +1 lies on the stack's own atoms beside it.", "HSE06": 1.37, "HISS": 1.65, "r²SCAN": 1.16}, {"member": "0.3 Å into the amorphous HfO₂ from interface 2, the lower cation-terminated (001) face of InP under HfO₂ (started beside O112)", "note": "In charge −1 the atoms ended in different forms in HSE06 and r²SCAN, so part of their difference is one of structure. In HSE06's charge +1 and 0 one of the stack's own H atoms has left its bond (In6–H110) to form H₂, which makes another defect. Its energy and levels include that reaction. In a cell of twice the area, charge 0 didn't stay at the defect or gave no result, so it may be bound only by the small cell."}, {"member": "0.0 Å into the amorphous HfO₂ from interface 2, the lower cation-terminated (001) face of InP under HfO₂ (started beside O154)", "HSE06": 2.46, "HISS": 2.67, "r²SCAN": 2.12}, {"member": "1.4 Å into the InP from interface 2, the lower cation-terminated (001) face of InP under HfO₂ (started beside P31)", "note": "In HSE06's charge +1 one of the stack's own H atoms has left its bond (In6–H110) to form H₂, which makes another defect. Its energy and levels include that reaction.", "HSE06": 2.51, "HISS": 2.77, "r²SCAN": 2.12}, {"member": "1.5 Å into the InP from interface 2, the lower cation-terminated (001) face of InP under HfO₂ (started beside P12)", "note": "In a cell of twice the area, charge 0 didn't stay at the defect or gave no result, so it may be bound only by the small cell.", "HSE06": 2.33, "HISS": 2.47, "r²SCAN": 2.1}, {"member": "7.8 Å into the InP from interface 2, the lower cation-terminated (001) face of InP under HfO₂ (started beside P41)", "HSE06": 2.62, "HISS": 2.91, "r²SCAN": 2.3}]}, {"quantity": "the level +1/−1, in eV over the valence edge of InP", "methods_and_checks": ["Plane-wave PAW DFT, with waves that fade out about a cutoff of 510 eV and end at 561, the one k-point (¼, ¼, ¼) and 0.01 eV of Gaussian smearing. The meta-GGA r²SCAN and the screened hybrid HSE06 each relaxed all the atoms, at a fixed lattice. Each cell is a periodic stack of 200 to 350 atoms or so, and a charge's images are corrected for in a model of layered dielectrics. Each charge has the lowest form that a search found near that site with the charge kept at the defect. Where a level lies outside the stack's gap, one of its charges is only metastable, and may lie several eV over a form that gives its carrier to the bands. A layer's band edges are calculated apart, in the same functional on a k-mesh, and lined up by the potential at its inner atoms. They are the bulk material's, and lack a thin layer's confinement, though a monolayer's are those of the lone sheet. A crystal's have r²SCAN's shift from spin–orbit coupling, which nothing else has, and a glass's lie in the tails of its bands. Against 10 measured levels of dangling bonds at Si and SiC under SiO₂, HSE06 was 0.58 eV off on average (28% of the gap). That failed our check, as it did no better between like cases than predicting no change. On Si its +1/0 levels were on average 0.31 eV too low (28%), and its 0/−1 levels 0.13 eV too high (12%). On SiC those of a C adatom over a second-layer C, which may not be the measured centre, were 2.01 eV too high (62%). Against 46 measured levels of main-group defects in bulk crystals, placed in the middle of such stacks' channels, HSE06 gave a value for 43, and was 0.13 eV off on average (7% of the gap). That missed our marks, but beat predicting no change between like cases. Against 24 measured levels of transition metals placed likewise, HSE06 was 0.18 eV off on average (13% of the gap). That passed our check. Against 9 measured levels in insulators, which are less surely assigned, HSE06 gave a value for 7, and was 0.54 eV off on average (8% of the insulator's calculated gap), mostly too low. That missed our marks, but beat predicting no change between like cases. Against 36 measured valence offsets at insulators, HSE06 was 0.73 eV off on average (36% of their size), mostly too low. That missed our marks, but beat predicting no change between like cases. HSE06's isotropic hyperfine couplings were a median of 22% from 9 measured ones. That missed our marks, but beat predicting no change between like cases."], "members": [{"member": "in charge +1, 4.3 Å into the amorphous HfO₂ from interface 1, the upper cation-terminated (001) face of InP under HfO₂; in charge −1, 3.2 Å into the amorphous HfO₂ from interface 1, the upper cation-terminated (001) face of InP under HfO₂ (started beside O114)", "note": "Its own record counts from the other face of InP, whose edge differs by -0.06 eV in HSE06. In HSE06 these atoms have left their sites in the clean stack, by up to 2.7 Å: in charge +1, O132. The energies and levels of such a charge include that rearrangement.", "HSE06": 2.0, "HISS": 2.19, "TASK": 1.82, "r²SCAN": 1.65}, {"member": "in charge +1, 0.7 Å into the amorphous HfO₂ from interface 2, the lower cation-terminated (001) face of InP under HfO₂; in charge −1, 0.0 Å into the amorphous HfO₂ from interface 2, the lower cation-terminated (001) face of InP under HfO₂ (started beside O154)", "HSE06": 2.01, "HISS": 2.2}, {"member": "in charge +1, 0.0 Å into the InP from interface 2, the lower cation-terminated (001) face of InP under HfO₂; in charge −1, 0.7 Å into the amorphous HfO₂ from interface 2, the lower cation-terminated (001) face of InP under HfO₂ (started beside O104)", "note": "In HSE06 these atoms have left their sites in the clean stack, by up to 1.9 Å: in charge −1, In8. The energies and levels of such a charge include that rearrangement. In HSE06's charge 0 and −1 the H is no atom or hydride, but still a proton on an anion, and each electron beyond charge +1 lies on the stack's own atoms beside it.", "HSE06": 1.47, "HISS": 1.7, "TASK": 1.37, "r²SCAN": 1.18}, {"member": "in charge +1, 0.3 Å into the amorphous HfO₂ from interface 2, the lower cation-terminated (001) face of InP under HfO₂; in charge −1, 0.3 Å into the amorphous HfO₂ from interface 2, the lower cation-terminated (001) face of InP under HfO₂ (started beside O112)", "note": "In charge −1 the atoms ended in different forms in HSE06 and r²SCAN, so part of their difference is one of structure. In HSE06's charge +1 and 0 one of the stack's own H atoms has left its bond (In6–H110) to form H₂, which makes another defect. Its energy and levels include that reaction. In a cell of twice the area, charge 0 didn't stay at the defect or gave no result, so it may be bound only by the small cell."}, {"member": "in charge +1, 0.3 Å into the amorphous HfO₂ from interface 2, the lower cation-terminated (001) face of InP under HfO₂; in charge −1, 1.4 Å into the InP from interface 2, the lower cation-terminated (001) face of InP under HfO₂ (started beside P31)", "note": "In HSE06's charge +1 one of the stack's own H atoms has left its bond (In6–H110) to form H₂, which makes another defect. Its energy and levels include that reaction.", "HSE06": 2.07, "HISS": 2.3, "TASK": 2.11, "r²SCAN": 1.76}, {"member": "in charge +1, 1.5 Å into the InP from interface 2, the lower cation-terminated (001) face of InP under HfO₂; in charge −1, 1.5 Å into the InP from interface 2, the lower cation-terminated (001) face of InP under HfO₂ (started beside P12)", "note": "In a cell of twice the area, charge 0 didn't stay at the defect or gave no result, so it may be bound only by the small cell.", "HSE06": 1.7, "HISS": 1.92, "TASK": 1.69, "r²SCAN": 1.43}, {"member": "in charge +1, 4.6 Å into the InP from interface 2, the lower cation-terminated (001) face of InP under HfO₂; in charge −1, 7.8 Å into the InP from interface 2, the lower cation-terminated (001) face of InP under HfO₂ (started beside P41)", "HSE06": 1.31, "HISS": 1.55, "TASK": 1.18, "r²SCAN": 1.02}]}, {"quantity": "the formation energy of charge +1, in eV, with atoms exchanged with their elements and the Fermi level at the valence edge of InP", "methods_and_checks": ["Plane-wave PAW DFT, with waves that fade out about a cutoff of 510 eV and end at 561, the one k-point (¼, ¼, ¼) and 0.01 eV of Gaussian smearing. The meta-GGA r²SCAN and the screened hybrid HSE06 each relaxed all the atoms, at a fixed lattice. Each cell is a periodic stack of 200 to 350 atoms or so, and a charge's images are corrected for in a model of layered dielectrics. Each charge has the lowest form that a search found near that site with the charge kept at the defect. Where a level lies outside the stack's gap, one of its charges is only metastable, and may lie several eV over a form that gives its carrier to the bands. A layer's band edges are calculated apart, in the same functional on a k-mesh, and lined up by the potential at its inner atoms. They are the bulk material's, and lack a thin layer's confinement, though a monolayer's are those of the lone sheet. A crystal's have r²SCAN's shift from spin–orbit coupling, which nothing else has, and a glass's lie in the tails of its bands. Against 10 measured levels of dangling bonds at Si and SiC under SiO₂, HSE06 was 0.58 eV off on average (28% of the gap). That failed our check, as it did no better between like cases than predicting no change. On Si its +1/0 levels were on average 0.31 eV too low (28%), and its 0/−1 levels 0.13 eV too high (12%). On SiC those of a C adatom over a second-layer C, which may not be the measured centre, were 2.01 eV too high (62%). Against 46 measured levels of main-group defects in bulk crystals, placed in the middle of such stacks' channels, HSE06 gave a value for 43, and was 0.13 eV off on average (7% of the gap). That missed our marks, but beat predicting no change between like cases. Against 24 measured levels of transition metals placed likewise, HSE06 was 0.18 eV off on average (13% of the gap). That passed our check. Against 9 measured levels in insulators, which are less surely assigned, HSE06 gave a value for 7, and was 0.54 eV off on average (8% of the insulator's calculated gap), mostly too low. That missed our marks, but beat predicting no change between like cases. Against 36 measured valence offsets at insulators, HSE06 was 0.73 eV off on average (36% of their size), mostly too low. That missed our marks, but beat predicting no change between like cases. HSE06's isotropic hyperfine couplings were a median of 22% from 9 measured ones. That missed our marks, but beat predicting no change between like cases."], "members": [{"member": "4.3 Å into the amorphous HfO₂ from interface 1, the upper cation-terminated (001) face of InP under HfO₂ (started beside O114)", "note": "Its own record counts from the other face of InP, whose edge differs by -0.06 eV in HSE06. In HSE06 these atoms have left their sites in the clean stack, by up to 2.7 Å: in charge +1, O132. The energies and levels of such a charge include that rearrangement.", "HSE06": -1.59, "r²SCAN": -1.25}, {"member": "0.7 Å into the amorphous HfO₂ from interface 2, the lower cation-terminated (001) face of InP under HfO₂ (started beside O154)", "HSE06": -1.56, "HISS": -1.73, "r²SCAN": -1.21}, {"member": "0.3 Å into the amorphous HfO₂ from interface 2, the lower cation-terminated (001) face of InP under HfO₂ (started beside O112)", "note": "In charge −1 the atoms ended in different forms in HSE06 and r²SCAN, so part of their difference is one of structure. In HSE06's charge +1 and 0 one of the stack's own H atoms has left its bond (In6–H110) to form H₂, which makes another defect. Its energy and levels include that reaction. In a cell of twice the area, charge 0 didn't stay at the defect or gave no result, so it may be bound only by the small cell.", "HSE06": -1.62, "HISS": -1.82, "r²SCAN": -1.38}, {"member": "0.3 Å into the amorphous HfO₂ from interface 2, the lower cation-terminated (001) face of InP under HfO₂ (started beside P31)", "note": "In HSE06's charge +1 one of the stack's own H atoms has left its bond (In6–H110) to form H₂, which makes another defect. Its energy and levels include that reaction.", "HISS": -1.83, "r²SCAN": -1.4}, {"member": "0.0 Å into the InP from interface 2, the lower cation-terminated (001) face of InP under HfO₂ (started beside O104)", "note": "In HSE06 these atoms have left their sites in the clean stack, by up to 1.9 Å: in charge −1, In8. The energies and levels of such a charge include that rearrangement. In HSE06's charge 0 and −1 the H is no atom or hydride, but still a proton on an anion, and each electron beyond charge +1 lies on the stack's own atoms beside it.", "HSE06": -1.57, "HISS": -1.75, "r²SCAN": -1.21}, {"member": "1.5 Å into the InP from interface 2, the lower cation-terminated (001) face of InP under HfO₂ (started beside P12)", "note": "In a cell of twice the area, charge 0 didn't stay at the defect or gave no result, so it may be bound only by the small cell.", "HSE06": -1.08, "HISS": -1.38, "r²SCAN": -0.77}, {"member": "4.6 Å into the InP from interface 2, the lower cation-terminated (001) face of InP under HfO₂ (started beside P41)", "HSE06": 0.01, "HISS": -0.2, "r²SCAN": 0.25}]}, {"quantity": "the formation energy of charge 0, in eV, with atoms exchanged with their elements", "methods_and_checks": ["Plane-wave PAW DFT, with waves that fade out about a cutoff of 510 eV and end at 561, the one k-point (¼, ¼, ¼) and 0.01 eV of Gaussian smearing. The meta-GGA r²SCAN and the screened hybrid HSE06 each relaxed all the atoms, at a fixed lattice. Each cell is a periodic stack of 200 to 350 atoms or so, and a charge's images are corrected for in a model of layered dielectrics. Each charge has the lowest form that a search found near that site with the charge kept at the defect. Where a level lies outside the stack's gap, one of its charges is only metastable, and may lie several eV over a form that gives its carrier to the bands. A layer's band edges are calculated apart, in the same functional on a k-mesh, and lined up by the potential at its inner atoms. They are the bulk material's, and lack a thin layer's confinement, though a monolayer's are those of the lone sheet. A crystal's have r²SCAN's shift from spin–orbit coupling, which nothing else has, and a glass's lie in the tails of its bands. Against 10 measured levels of dangling bonds at Si and SiC under SiO₂, HSE06 was 0.58 eV off on average (28% of the gap). That failed our check, as it did no better between like cases than predicting no change. On Si its +1/0 levels were on average 0.31 eV too low (28%), and its 0/−1 levels 0.13 eV too high (12%). On SiC those of a C adatom over a second-layer C, which may not be the measured centre, were 2.01 eV too high (62%). Against 46 measured levels of main-group defects in bulk crystals, placed in the middle of such stacks' channels, HSE06 gave a value for 43, and was 0.13 eV off on average (7% of the gap). That missed our marks, but beat predicting no change between like cases. Against 24 measured levels of transition metals placed likewise, HSE06 was 0.18 eV off on average (13% of the gap). That passed our check. Against 9 measured levels in insulators, which are less surely assigned, HSE06 gave a value for 7, and was 0.54 eV off on average (8% of the insulator's calculated gap), mostly too low. That missed our marks, but beat predicting no change between like cases. Against 36 measured valence offsets at insulators, HSE06 was 0.73 eV off on average (36% of their size), mostly too low. That missed our marks, but beat predicting no change between like cases. HSE06's isotropic hyperfine couplings were a median of 22% from 9 measured ones. That missed our marks, but beat predicting no change between like cases."], "members": [{"member": "0.5 Å into the amorphous HfO₂ from interface 2, the lower cation-terminated (001) face of InP under HfO₂ (started beside O112)", "note": "In charge −1 the atoms ended in different forms in HSE06 and r²SCAN, so part of their difference is one of structure. In HSE06's charge +1 and 0 one of the stack's own H atoms has left its bond (In6–H110) to form H₂, which makes another defect. Its energy and levels include that reaction. In a cell of twice the area, charge 0 didn't stay at the defect or gave no result, so it may be bound only by the small cell.", "HSE06": 0.24, "HISS": 0.36, "r²SCAN": 0.16}, {"member": "0.1 Å into the amorphous HfO₂ from interface 2, the lower cation-terminated (001) face of InP under HfO₂ (started beside O104)", "note": "In HSE06 these atoms have left their sites in the clean stack, by up to 1.9 Å: in charge −1, In8. The energies and levels of such a charge include that rearrangement. In HSE06's charge 0 and −1 the H is no atom or hydride, but still a proton on an anion, and each electron beyond charge +1 lies on the stack's own atoms beside it.", "HSE06": 0.28, "HISS": 0.39, "r²SCAN": 0.31}, {"member": "1.3 Å into the InP from interface 2, the lower cation-terminated (001) face of InP under HfO₂ (started beside O154)", "HSE06": 1.7, "HISS": 1.8, "r²SCAN": 1.59}, {"member": "1.5 Å into the InP from interface 2, the lower cation-terminated (001) face of InP under HfO₂ (started beside P12)", "note": "In a cell of twice the area, charge 0 didn't stay at the defect or gave no result, so it may be bound only by the small cell.", "HSE06": 0.76, "HISS": 0.75, "r²SCAN": 0.74}, {"member": "4.5 Å into the InP from interface 2, the lower cation-terminated (001) face of InP under HfO₂ (started beside P31)", "note": "In HSE06's charge +1 one of the stack's own H atoms has left its bond (In6–H110) to form H₂, which makes another defect. Its energy and levels include that reaction.", "r²SCAN": 1.47}, {"member": "6.2 Å into the InP from interface 2, the lower cation-terminated (001) face of InP under HfO₂ (started beside P41)", "r²SCAN": 1.62}]}, {"quantity": "the level 0/−1, in eV over the valence edge of InP", "methods_and_checks": ["Plane-wave PAW DFT, with waves that fade out about a cutoff of 510 eV and end at 561, the one k-point (¼, ¼, ¼) and 0.01 eV of Gaussian smearing. The meta-GGA r²SCAN and the screened hybrid HSE06 each relaxed all the atoms, at a fixed lattice. Each cell is a periodic stack of 200 to 350 atoms or so, and a charge's images are corrected for in a model of layered dielectrics. Each charge has the lowest form that a search found near that site with the charge kept at the defect. Where a level lies outside the stack's gap, one of its charges is only metastable, and may lie several eV over a form that gives its carrier to the bands. A layer's band edges are calculated apart, in the same functional on a k-mesh, and lined up by the potential at its inner atoms. They are the bulk material's, and lack a thin layer's confinement, though a monolayer's are those of the lone sheet. A crystal's have r²SCAN's shift from spin–orbit coupling, which nothing else has, and a glass's lie in the tails of its bands. Against 10 measured levels of dangling bonds at Si and SiC under SiO₂, HSE06 was 0.58 eV off on average (28% of the gap). That failed our check, as it did no better between like cases than predicting no change. On Si its +1/0 levels were on average 0.31 eV too low (28%), and its 0/−1 levels 0.13 eV too high (12%). On SiC those of a C adatom over a second-layer C, which may not be the measured centre, were 2.01 eV too high (62%). Against 46 measured levels of main-group defects in bulk crystals, placed in the middle of such stacks' channels, HSE06 gave a value for 43, and was 0.13 eV off on average (7% of the gap). That missed our marks, but beat predicting no change between like cases. Against 24 measured levels of transition metals placed likewise, HSE06 was 0.18 eV off on average (13% of the gap). That passed our check. Against 9 measured levels in insulators, which are less surely assigned, HSE06 gave a value for 7, and was 0.54 eV off on average (8% of the insulator's calculated gap), mostly too low. That missed our marks, but beat predicting no change between like cases. Against 36 measured valence offsets at insulators, HSE06 was 0.73 eV off on average (36% of their size), mostly too low. That missed our marks, but beat predicting no change between like cases. HSE06's isotropic hyperfine couplings were a median of 22% from 9 measured ones. That missed our marks, but beat predicting no change between like cases."], "members": [{"member": "in charge 0, 0.5 Å into the amorphous HfO₂ from interface 2, the lower cation-terminated (001) face of InP under HfO₂; in charge −1, 0.3 Å into the amorphous HfO₂ from interface 2, the lower cation-terminated (001) face of InP under HfO₂ (started beside O112)", "note": "In HSE06 these two charges are never the lowest together. In charge −1 the atoms ended in different forms in HSE06 and r²SCAN, so part of their difference is one of structure. In HSE06's charge +1 and 0 one of the stack's own H atoms has left its bond (In6–H110) to form H₂, which makes another defect. Its energy and levels include that reaction. In a cell of twice the area, charge 0 didn't stay at the defect or gave no result, so it may be bound only by the small cell."}, {"member": "in charge 0, 0.1 Å into the amorphous HfO₂ from interface 2, the lower cation-terminated (001) face of InP under HfO₂; in charge −1, 0.7 Å into the amorphous HfO₂ from interface 2, the lower cation-terminated (001) face of InP under HfO₂ (started beside O104)", "note": "In HSE06 these two charges are never the lowest together. In HSE06 these atoms have left their sites in the clean stack, by up to 1.9 Å: in charge −1, In8. The energies and levels of such a charge include that rearrangement. In HSE06's charge 0 and −1 the H is no atom or hydride, but still a proton on an anion, and each electron beyond charge +1 lies on the stack's own atoms beside it.", "HSE06": 1.1, "HISS": 1.25, "TASK": 0.86, "r²SCAN": 0.84}, {"member": "in charge 0, 1.3 Å into the InP from interface 2, the lower cation-terminated (001) face of InP under HfO₂; in charge −1, 0.0 Å into the amorphous HfO₂ from interface 2, the lower cation-terminated (001) face of InP under HfO₂ (started beside O154)", "note": "In HSE06 these two charges are never the lowest together.", "HSE06": 0.76, "HISS": 0.88, "TASK": 0.61, "r²SCAN": 0.53}, {"member": "in charge 0, 1.5 Å into the InP from interface 2, the lower cation-terminated (001) face of InP under HfO₂; in charge −1, 1.5 Å into the InP from interface 2, the lower cation-terminated (001) face of InP under HfO₂ (started beside P12)", "note": "In HSE06 these two charges are never the lowest together. In a cell of twice the area, charge 0 didn't stay at the defect or gave no result, so it may be bound only by the small cell.", "HSE06": 1.57, "HISS": 1.72, "TASK": 1.5, "r²SCAN": 1.35}, {"member": "in charge 0, 4.5 Å into the InP from interface 2, the lower cation-terminated (001) face of InP under HfO₂; in charge −1, 1.4 Å into the InP from interface 2, the lower cation-terminated (001) face of InP under HfO₂ (started beside P31)", "note": "In HSE06 these two charges are never the lowest together. In HSE06's charge +1 one of the stack's own H atoms has left its bond (In6–H110) to form H₂, which makes another defect. Its energy and levels include that reaction.", "HSE06": 1.03, "HISS": 1.25, "TASK": 0.64, "r²SCAN": 0.65}, {"member": "in charge 0, 6.2 Å into the InP from interface 2, the lower cation-terminated (001) face of InP under HfO₂; in charge −1, 7.8 Å into the InP from interface 2, the lower cation-terminated (001) face of InP under HfO₂ (started beside P41)", "note": "In HSE06 these two charges are never the lowest together.", "HSE06": 0.94, "HISS": 1.13, "TASK": 0.74, "r²SCAN": 0.68}]}, {"quantity": "the level +1/0, in eV over the valence edge of InP", "methods_and_checks": ["Plane-wave PAW DFT, with waves that fade out about a cutoff of 510 eV and end at 561, the one k-point (¼, ¼, ¼) and 0.01 eV of Gaussian smearing. The meta-GGA r²SCAN and the screened hybrid HSE06 each relaxed all the atoms, at a fixed lattice. Each cell is a periodic stack of 200 to 350 atoms or so, and a charge's images are corrected for in a model of layered dielectrics. Each charge has the lowest form that a search found near that site with the charge kept at the defect. Where a level lies outside the stack's gap, one of its charges is only metastable, and may lie several eV over a form that gives its carrier to the bands. A layer's band edges are calculated apart, in the same functional on a k-mesh, and lined up by the potential at its inner atoms. They are the bulk material's, and lack a thin layer's confinement, though a monolayer's are those of the lone sheet. A crystal's have r²SCAN's shift from spin–orbit coupling, which nothing else has, and a glass's lie in the tails of its bands. Against 10 measured levels of dangling bonds at Si and SiC under SiO₂, HSE06 was 0.58 eV off on average (28% of the gap). That failed our check, as it did no better between like cases than predicting no change. On Si its +1/0 levels were on average 0.31 eV too low (28%), and its 0/−1 levels 0.13 eV too high (12%). On SiC those of a C adatom over a second-layer C, which may not be the measured centre, were 2.01 eV too high (62%). Against 46 measured levels of main-group defects in bulk crystals, placed in the middle of such stacks' channels, HSE06 gave a value for 43, and was 0.13 eV off on average (7% of the gap). That missed our marks, but beat predicting no change between like cases. Against 24 measured levels of transition metals placed likewise, HSE06 was 0.18 eV off on average (13% of the gap). That passed our check. Against 9 measured levels in insulators, which are less surely assigned, HSE06 gave a value for 7, and was 0.54 eV off on average (8% of the insulator's calculated gap), mostly too low. That missed our marks, but beat predicting no change between like cases. Against 36 measured valence offsets at insulators, HSE06 was 0.73 eV off on average (36% of their size), mostly too low. That missed our marks, but beat predicting no change between like cases. HSE06's isotropic hyperfine couplings were a median of 22% from 9 measured ones. That missed our marks, but beat predicting no change between like cases."], "members": [{"member": "in charge +1, 0.3 Å into the amorphous HfO₂ from interface 2, the lower cation-terminated (001) face of InP under HfO₂; in charge 0, 0.5 Å into the amorphous HfO₂ from interface 2, the lower cation-terminated (001) face of InP under HfO₂ (started beside O112)", "note": "In HSE06 these two charges are never the lowest together. In charge −1 the atoms ended in different forms in HSE06 and r²SCAN, so part of their difference is one of structure. In HSE06's charge +1 and 0 one of the stack's own H atoms has left its bond (In6–H110) to form H₂, which makes another defect. Its energy and levels include that reaction. In a cell of twice the area, charge 0 didn't stay at the defect or gave no result, so it may be bound only by the small cell.", "HSE06": 1.87, "HISS": 2.18, "TASK": 1.92, "r²SCAN": 1.55}, {"member": "in charge +1, 0.0 Å into the InP from interface 2, the lower cation-terminated (001) face of InP under HfO₂; in charge 0, 0.1 Å into the amorphous HfO₂ from interface 2, the lower cation-terminated (001) face of InP under HfO₂ (started beside O104)", "note": "In HSE06 these two charges are never the lowest together. In HSE06 these atoms have left their sites in the clean stack, by up to 1.9 Å: in charge −1, In8. The energies and levels of such a charge include that rearrangement. In HSE06's charge 0 and −1 the H is no atom or hydride, but still a proton on an anion, and each electron beyond charge +1 lies on the stack's own atoms beside it.", "HSE06": 1.84, "TASK": 1.87, "r²SCAN": 1.52}, {"member": "in charge +1, 0.7 Å into the amorphous HfO₂ from interface 2, the lower cation-terminated (001) face of InP under HfO₂; in charge 0, 1.3 Å into the InP from interface 2, the lower cation-terminated (001) face of InP under HfO₂ (started beside O154)", "note": "In HSE06 these two charges are never the lowest together.", "HSE06": 3.25, "HISS": 3.53, "TASK": 3.26, "r²SCAN": 2.8}, {"member": "in charge +1, 1.5 Å into the InP from interface 2, the lower cation-terminated (001) face of InP under HfO₂; in charge 0, 1.5 Å into the InP from interface 2, the lower cation-terminated (001) face of InP under HfO₂ (started beside P12)", "note": "In HSE06 these two charges are never the lowest together. In a cell of twice the area, charge 0 didn't stay at the defect or gave no result, so it may be bound only by the small cell.", "HSE06": 1.84, "HISS": 2.13, "TASK": 1.88}, {"member": "in charge +1, 0.3 Å into the amorphous HfO₂ from interface 2, the lower cation-terminated (001) face of InP under HfO₂; in charge 0, 4.5 Å into the InP from interface 2, the lower cation-terminated (001) face of InP under HfO₂ (started beside P31)", "note": "In HSE06 these two charges are never the lowest together. In HSE06's charge +1 one of the stack's own H atoms has left its bond (In6–H110) to form H₂, which makes another defect. Its energy and levels include that reaction.", "HSE06": 3.12, "HISS": 3.35, "TASK": 3.58, "r²SCAN": 2.87}, {"member": "in charge +1, 4.6 Å into the InP from interface 2, the lower cation-terminated (001) face of InP under HfO₂; in charge 0, 6.2 Å into the InP from interface 2, the lower cation-terminated (001) face of InP under HfO₂ (started beside P41)", "note": "In HSE06 these two charges are never the lowest together.", "HISS": 1.97, "TASK": 1.62, "r²SCAN": 1.37}]}]}